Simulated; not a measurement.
{"formula": "La2GeO2S3", "space_group": "Pnma", "property": "band gap under pressure", "method": {"name": "r²SCAN, from cells of slightly less and more volume with the shape and atoms relaxed, at 0 K", "program": "dft", "known_error": "In our tests of r²SCAN on nine mostly stiff crystals without moments, the gap's dE/d ln V was on average 1.0 eV from the measured one and its dE/dP 7 meV per GPa, though a soft crystal's error per GPa can be many times that."}, "notes": ["The remaining notes are on the crystal's structure and ground state.", "The gap in r²SCAN is typically 20 to 30% too narrow, by our tests."], "caution": "Some of these results are doubtful; see the notes after them.", "values": {"gap_slope_with_pressure_meV_per_GPa": -9.9, "gap_slope_with_log_volume_eV": 0.72, "least_direct_gap_slope_with_log_volume_eV": -1.13, "hydrostatic_bulk_modulus_GPa": 72.8}, "structure": {"cell": {"a": 5.839, "b": 18.302, "c": 5.919}, "sites": [["La", "8d", 0.2476, 0.066, 0.0032], ["Ge", "4c", 0.3496, 0.25, 0.4065], ["O", "8d", 0.0012, 0.001, 0.7484], ["S", "4c", 0.2374, 0.25, 0.0401], ["S", "8d", 0.2449, 0.1418, 0.5175]], "relaxed_in": "r²SCAN", "starting_structure": "a guess, made by putting other elements into another crystal's structure, and relaxing or resizing it with learned potentials"}, "ground_state": {"method": "r²SCAN", "program": "dft", "energy_above_hull_meV_per_atom": 0, "band_gap_eV": 2.75, "magnetic_order": "none"}, "notes_on_the_results": {"notes": ["With 2% less and more volume (steps of 0.02 in ln V), and the shape and atoms relaxed, the pressure changes by +1.52 and −1.39 GPa, which is a bulk modulus of 72.8 GPa. Each 1% of volume changes a by 0.29%, b by 0.35% and c by 0.36%.", "The r²SCAN gap changes by −16 meV when squeezed and by +13 meV when stretched, so dE/d ln V is 0.72 eV and dE/dP is −9.9 meV per GPa.", "The least direct gap changes by +21 meV when squeezed and by −24 meV when stretched, so its dE/d ln V is −1.13 eV and its dE/dP is 15.5 meV per GPa.", "A slope of under 1 eV in the volume is within the method's error, so even its sign is unsure."]}, "run_times": {"this_property": ["r²SCAN relaxation in a fixed cell, 6 runs (32 atoms, 80 k-points): from 24 s (1 step) to 66 s (5 steps) on 16 vCPUs (AMD EPYC), summing to 4.6 min.", "r²SCAN single point with band energies, 3 runs (32 atoms, 18 k-points, bands at 27 k-points): 12 to 19 s each on 16 vCPUs (AMD EPYC), summing to 44 s.", "Together these used 85 vCPU-minutes."]}}